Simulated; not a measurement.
{"formula": "YCuO2", "space_group": "P6_3/mmc", "property": "point defect", "of": {"defect": "Zr on Y's site"}, "method": {"name": "DD-RSH-CAM supercell at one k-point, with the atoms held where r²SCAN left them after a search in PBEsol, and corrected for its size", "program": "VASP 6.6.1, with our DFT code for the band gap and the permittivities, and pydefect 0.10.1 for the correction", "known_error": "Seventeen donors' levels were 0.19 eV from measured ones on average, but the six deeper than 0.1 eV were 0.4 off and the worst 1.7."}, "notes": ["Charges from +1 to −1 were calculated, in a supercell of 72 atoms whose images lie 10.6 Å apart. There, at one mean-value k-point, away from Γ, VASP relaxed eight defect structures with PBEsol, and then, with r²SCAN, the best at each charge that the defect held. A relaxation stops, often at its first step in the second functional, once it is predicted to gain under 4 meV more in the first or 8 meV in the second, and that gain is counted. One that runs out of steps may have up to 50 meV left. The size correction (after Kumagai and Oba) uses a static permittivity of 7.7 to 11.6 by axis.", "Where Zr has a partly filled d or f shell, its levels are less sure, since its structures and spins are r²SCAN's, and a hybrid too can misplace such a shell.", "Only the nearest neighbours are listed, so longer bonds may be left out.", "The remaining notes are on the crystal's structure and ground state.", "r²SCAN binds monovalent Cu in oxides too weakly against divalent Cu and the metal, by about 0.1 eV for each Cu atom in our test against measurement. So it makes Cu₂O unstable against CuO and Cu, though the real one is stable.", "r²SCAN puts Cu's and Ag's filled d levels too high, so such a compound's gap is typically 0.8 to 1.5 eV too narrow, and can close."], "values": {"host_band_gap_eV": 5.01, "stable_charges": [1, -1], "transition_levels": [{"charges": "+1/-1", "above_valence_band_eV": 3.75, "below_conduction_band_eV": 1.26}]}, "structure": {"cell": {"a": 3.533, "c": 11.329}, "sites": [["Y", "2a", 0, 0, 0], ["Cu", "2c", "1/3", "2/3", 0.25], ["O", "4f", "1/3", "2/3", 0.0904]], "relaxed_in": "r²SCAN", "starting_structure": "a calculated one from the Materials Project"}, "ground_state": {"method": "r²SCAN", "program": "our DFT code", "energy_above_hull_meV_per_atom": 20, "magnetic_order": "none"}, "notes_on_the_results": {"notes": ["VASP then ran DD-RSH-CAM on three of the defect's structures and on the perfect cell, with the atoms held. Those are the states that were stable in r²SCAN or might become so, and the hybrid hasn't tested any other charge. The valence-band top is the perfect cell's highest level, moved by r²SCAN's step from its k-point to the true top, and the gap of 5.0 eV is DD-RSH-CAM's by our DFT code. DD-RSH-CAM's share of exact exchange falls from 100% at short range to 22% at long range, which is the inverse of the crystal's electronic permittivity, and is half way between at 0.4 Å. In our tests DD-RSH-CAM gives Cu₂O its measured gap, but makes those of CuCl, CuBr and CuI 0.5 to 0.8 eV too wide.", "As the Fermi level rises through the gap, the defect's charge goes from +1 to −1. (+1/−1) lies 3.75 eV above the valence-band top and 1.26 eV below the conduction-band bottom. It takes more than one electron at once (negative U), and there the charge 0 lies 0.35 eV higher.", "Counting from the valence-band top, the study from r²SCAN's energies, in HSE06's gap of 3.9 eV, has (+1/−1) at 2.76 eV. That puts (+1/−1) 1.18 eV below HSE06's conduction-band bottom.", "At a charge of +1, it has 6 O at 2.14 Å, where Y had 6 O at 2.28 Å. At a charge of −1, it has 6 O at 2.14 to 2.29 Å, where Y had 6 O at 2.28 Å, and lies 0.3 Å off the site."]}, "run_times": {"this_property": ["Our DFT code, r²SCAN DFPT permittivity and Born charges with their ground state (8 atoms, 98 k-points, further k-points of its own for the field's response): 11 s on 4 vCPUs (AMD EPYC).", "Our DFT code, RPA@r²SCAN dielectric matrix at one q-point with its ground state (8 atoms, 9 k-points, 1,099 empty bands, 150 eV screening cutoff): 12 s on 16 vCPUs (AMD EPYC).", "Our DFT code, DD-RSH-CAM single point (8 atoms, 98 k-points): 15 s on 16 vCPUs (AMD EPYC).", "Our DFT code, DD-RSH-CAM's screened stand-in single point with band energies (8 atoms, 98 k-points, bands at 2 k-points): 36 s on 16 vCPUs (AMD EPYC).", "Our DFT code, r²SCAN single point (8 atoms, 98 k-points): 5 s on 4 vCPUs (Intel Xeon 6975P-C).", "Our DFT code, HSE06 single point with band energies (8 atoms, 98 k-points, bands at 2 k-points): 18 s on 16 vCPUs (AMD EPYC).", "Our DFT code, r²SCAN single point with band energies (8 atoms, 192 k-points, bands at 4 k-points): 6 s on 4 vCPUs (AMD EPYC).", "Our DFT code, r²SCAN DFPT Γ-point phonons, permittivity and Born charges with their ground state (8 atoms, 98 k-points, further k-points of its own for the field's response): 65 s on 4 vCPUs (Intel Xeon Platinum 8259CL).", "pydefect, finite-size charge corrections, 9 runs: 2 to 3 s each on 4 vCPUs (AMD EPYC), summing to 23 s.", "Its runs, timed or not, include those on the perfect crystal, and the semilocal search for the defect's structures."]}}